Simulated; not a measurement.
{"formula": "BaIn2P2", "space_group": "R-3m", "property": "effective masses", "method": {"name": "r²SCAN+rVV10 without spin–orbit coupling or phonons, as the bare bands' conductivity masses, averaged over each edge's carriers at 300 K", "program": "The DFT code and BoltzTraP2 26.3.1", "known_error": "In our tests against HSE06 with spin–orbit coupling, r²SCAN's mean masses were 8% off for the electrons of 12 semiconductors and 13% off for the holes of nine, which were mostly too light."}, "notes": ["A carrier's mass is the harmonic mean over directions.", "The distance to the next band is the least at one k-point, among the states within 0.1 eV of the edge.", "Coordinates of k are in the reciprocal axes of the conventional cell."], "caution": "The crystal's structure or ground state is in some doubt; see the notes after the results.", "structure": {"cell": {"a": 4.183, "c": 27.466}, "sites": [["Ba", "3a", 0, 0, 0], ["In", "6c", 0, 0, 0.4495], ["P", "6c", 0, 0, 0.2567]], "relaxed_in": "r²SCAN+rVV10", "starting_structure": "a calculated one from the Alexandria database"}, "values": {"electron_mass_mₑ": 0.21, "electron_masses_by_direction_mₑ": {"in the ab plane": 0.23, "along c": 0.19}, "electron_density_of_states_mass_mₑ": 0.2, "effective_density_of_conduction_states_at_300_K_per_cm3": 2.2e+18, "conduction_bottom_at": "zone-boundary point k = (0, 0, 1.5)", "distance_to_the_next_conduction_band_eV": 0.58, "hole_mass_mₑ": 0.16, "hole_masses_by_direction_mₑ": {"in the ab plane": 0.45, "along c": 0.069}, "hole_density_of_states_mass_mₑ": 0.23, "effective_density_of_valence_states_at_300_K_per_cm3": 2.7e+18, "valence_top_at": "zone-boundary point k = (0, 0, 1.5)", "distance_to_the_next_valence_band_eV": 1.19}, "ground_state": {"method": "r²SCAN+rVV10", "program": "dft", "energy_above_hull_meV_per_atom": 7, "magnetic_order": "none"}, "notes_on_the_results": {"notes": ["The remaining notes are on the crystal's structure and ground state.", "The crystal lies 7 meV per atom above another structure of this formula, a measured one (COD 2017325) in space group P2_1/m.", "In r²SCAN+rVV10, a gap as narrow as this crystal's is often half the real one, or less."]}, "run_times": {"this_property": ["r²SCAN+rVV10 single point with band energies, 3 runs (5 atoms, 200 k-points): from 4 s (bands at 102 k-points) to 11 s (bands at 170 k-points) on 4 vCPUs, summing to 26 s.", "r²SCAN+rVV10 single point with band energies, 3 runs (5 atoms, 200 k-points): from 5 s (bands at 258 k-points) to 8 s (bands at 320 k-points) on 16 vCPUs (Intel Xeon), summing to 18 s.", "BoltzTraP2, band interpolation and Boltzmann transport (5 atoms, 2 bands, 544 irreducible k-points): 31 s on 4 vCPUs (AMD EPYC).", "Together these used 8.6 vCPU-minutes."]}}